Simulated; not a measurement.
{"formula": "BaSrSiSe4", "space_group": "P2_1/m", "property": "relaxed structure and formation energy", "method": {"name": "r²SCAN+rVV10", "program": "dft", "known_error": "On compounds with a large volume per atom in our tests, it missed measured formation enthalpies by 0.06 eV per atom and volumes by 1.7% on average. Its competing phases and elements may have used any of our builds. Put on one zero, their energies agreed within 0.13 meV per atom in nine of ten, but about one magnetic run in fifty ended in another state."}, "notes": ["A learned potential took the relaxation's first steps, and DFT finished it. No distortion of lower symmetry was looked for, except any that an order of spins or orbitals brings, so the crystal may be unstable against one.", "The hull is built from a list of measured and predicted phases of these elements, in the same method. Most of those were relaxed by a learned potential and then loosely by DFT, which in a few left the potential's cell as it was.", "A label such as Se1 counts that element's sites, in the structure's order.", "Our list of phases has no other structure of this formula, so none was compared.", "The gap in r²SCAN+rVV10 is typically 20 to 30% too narrow, by our tests."], "values": {"formation_energy_eV_per_atom": -1.678, "energy_above_hull_meV_per_atom": 0, "cohesive_energy_eV_per_atom": 4.51, "band_gap_eV": 2.69, "gap_is_direct": false, "least_direct_gap_eV": 2.83, "density_g_per_cm3": 4.67, "volume_Å3_per_atom": 28.88, "magnetic_order": "none", "dimensions_of_bonding": 3, "is_polar": false, "nearest_neighbours_Å": {"Si–Se": 2.26, "Sr–Se": 3.11, "Ba–Se": 3.29}, "neighbours": {"Ba": "8 Se at 3.29 to 3.61 Å", "Sr": "8 Se (6 at 3.11 to 3.23 and 2 at 3.66 Å) and 2 Si at 3.63 and 3.69 Å [1 more Se at 4.04 Å]", "Si": "4 Se (3 at 2.26 and 1 at 2.28 Å) [SiSe₄ tetrahedron, angles 103 to 115°]", "Se1": "1 Si at 2.26 Å, 3 Sr (1 at 3.14 and 2 at 3.66 Å) and 1 Ba at 3.30 Å", "Se2": "1 Si at 2.28 Å, 1 Sr at 3.11 Å and 3 Ba (1 at 3.29 and 2 at 3.61 Å)", "Se3": "1 Si at 2.26 Å, 2 Sr at 3.16 and 3.23 Å and 2 Ba at 3.30 and 3.37 Å"}, "shortest_distances_of_other_pairs_Å": {"Ba–Si": 3.91}, "lowest_mixture_of_other_formulas": [{"formula": "Ba2SiSe4", "space_group": "P2_1/m", "share_of_atoms": 0.5, "formation_energy_eV_per_atom": -1.718, "structure_is_from": "the Materials Project"}, {"formula": "Sr2SiSe4", "space_group": "P2_1", "share_of_atoms": 0.5, "formation_energy_eV_per_atom": -1.618, "structure_is_from": "our own calculations"}], "energy_above_that_mixture_meV_per_atom": -10}, "structure": {"cell": {"a": 6.903, "b": 6.992, "c": 8.829, "beta": 108.43}, "sites": [["Ba", "2e", 0.2241, 0.25, 0.4274], ["Sr", "2e", 0.2742, 0.25, 0.9484], ["Si", "2e", 0.7114, 0.25, 0.8029], ["Se", "2e", 0.8896, 0.25, 0.0659], ["Se", "2e", 0.9048, 0.25, 0.6362], ["Se", "4f", 0.5025, 0.0041, 0.2525]], "relaxed_in": "r²SCAN+rVV10", "before_relaxation": {"source": "a calculated one from the Alexandria database", "space_group": "P2_1/m", "cell": {"a": 7.044, "b": 7.089, "c": 8.926, "beta": 108.13}, "sites": [["Ba", "2e", 0.23, 0.25, 0.4297], ["Sr", "2e", 0.2706, 0.25, 0.9472], ["Si", "2e", 0.7152, 0.25, 0.8056], ["Se", "2e", 0.8927, 0.25, 0.0667], ["Se", "2e", 0.9055, 0.25, 0.6374], ["Se", "4f", 0.4978, 0.0026, 0.2491]]}}, "notes_on_the_results": {"notes": ["Through its 8 Se, Ba shares faces with 2 Sr, edges with 4 Ba, 2 Sr and 3 Si, and corners with 2 Ba, 4 Sr and 2 Si. Through its 8 Se, Sr shares faces with 2 Ba, edges with 2 Ba, 4 Sr and 4 Si, and corners with 4 Ba and 2 Sr. Through its 4 Se, Si shares edges with 3 Ba and 4 Sr, and corners with 2 Ba.", "The formation energy is relative to bcc Ba, fcc Sr (ferromagnetic in r²SCAN+rVV10, unlike the real metal; the moments lower that metal by about 8 meV per Sr atom), diamond Si and trigonal Se.", "The relaxed crystal is itself among the listed phases, one from Alexandria.", "No moments survive from a start with parallel spins.", "The band gap is indirect, from Γ to the zone-boundary point k = (0.5, 0, 0). The least direct gap lies at the zone-boundary point k = (0.5, 0, 0). Here k is in the reciprocal axes of the conventional cell."]}, "run_times": {"relaxation_and_ground_state": ["The learned potential PET-MAD, first guess at the structure, which DFT may not use (14 atoms): 11 s on 4 vCPUs (AMD EPYC).", "r²SCAN+rVV10 single point (14 atoms, 24 k-points, spin-polarised): 22 s on 4 vCPUs (AMD EPYC).", "r²SCAN+rVV10 single point (14 atoms, 96 k-points): 9 s on 16 vCPUs (AMD EPYC).", "r²SCAN+rVV10 relaxation (14 atoms, 24 k-points, 6 steps): 12 s on 16 vCPUs (AMD EPYC).", "r²SCAN+rVV10 single point with band energies, 2 runs (14 atoms, 24 k-points): 11 s (bands at 44 k-points) and 12 s (bands at 76 k-points) on 16 vCPUs (AMD EPYC).", "r²SCAN+rVV10 single point with band energies (14 atoms, 24 k-points, bands at 8 k-points): 14 s on 4 vCPUs (AMD EPYC).", "Together these used 15 vCPU-minutes."]}}